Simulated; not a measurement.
{"formula": "SrCa2In2Ge", "space_group": "Cmcm", "property": "relaxed structure and formation energy", "method": {"name": "r²SCAN", "program": "dft", "known_error": "On alloys and other crystals with few anions or none in our tests, it missed measured formation enthalpies by 0.05 eV per atom and volumes by 1.5% on average. Its competing phases and elements may have used one too. Put on one zero, their energies agreed within 0.13 meV per atom in nine of ten, but about one magnetic run in fifty ended in another state."}, "notes": ["The hull is built from a list of measured and predicted phases of these elements, in the same method. Most of those were relaxed by a learned potential and then loosely by DFT, which in a few left the potential's cell as it was.", "The states at the Fermi level are averaged over about 0.1 eV.", "Our list of phases has no other structure of this formula, so none was compared."], "structure": {"cell": {"a": 4.571, "b": 11.782, "c": 13.56}, "sites": [["Sr", "4c", 0, 0.1554, 0.25], ["Ca", "8f", 0, 0.131, 0.5965], ["In", "8f", 0, 0.4198, 0.5823], ["Ge", "4c", 0, 0.4367, 0.25]], "relaxed_in": "r²SCAN", "before_relaxation": {"source": "a calculated one from the Materials Project", "space_group": "Cmcm", "cell": {"a": 4.893, "b": 12.234, "c": 14.178}, "sites": [["Sr", "4c", 0, 0.1607, 0.25], ["Ca", "8f", 0, 0.1296, 0.5951], ["In", "8f", 0, 0.4152, 0.5806], ["Ge", "4c", 0, 0.4408, 0.25]]}}, "values": {"formation_energy_eV_per_atom": -0.612, "energy_above_hull_meV_per_atom": 60, "cohesive_energy_eV_per_atom": 3.05, "band_gap_eV": 0.0, "states_at_fermi_level_per_eV_per_atom": 0.36, "unenhanced_sommerfeld_coefficient_mJ_per_K2_per_mol_of_atoms": 0.84, "density_g_per_cm3": 4.27, "volume_Å3_per_atom": 30.43, "magnetic_order": "none", "dimensions_of_bonding": 3, "is_polar": false, "nearest_neighbours_Å": {"In–Ge": 2.83, "Ca–Ge": 3.19, "Sr–Ge": 3.31}, "neighbours": {"Sr": "3 Ge (1 at 3.31 and 2 at 3.44 Å), 4 In at 3.34 Å and 6 Ca (2 at 3.96 and 4 at 3.99 Å)", "Ca": "2 Ge at 3.19 Å, 5 In (2 at 3.38, 2 at 3.39 and 1 at 3.41 Å) and 3 Sr (1 at 3.96 and 2 at 3.99 Å)", "In": "1 Ge at 2.83 Å, 1 In at 2.92 Å (Ge–In–In 103°), 2 Sr at 3.34 Å and 5 Ca (2 at 3.38, 2 at 3.39 and 1 at 3.41 Å)", "Ge": "2 In at 2.83 Å (107° apart), 4 Ca at 3.19 Å and 3 Sr (1 at 3.31 and 2 at 3.44 Å)"}, "lowest_mixture_of_other_formulas": [{"formula": "Ca2Ge", "space_group": "Pnma", "share_of_atoms": 0.5, "formation_energy_eV_per_atom": -0.723, "structure_is_from": "the Materials Project"}, {"formula": "SrIn2", "space_group": "P6_3/mmc", "share_of_atoms": 0.5, "formation_energy_eV_per_atom": -0.621, "structure_is_from": "the Materials Project"}], "energy_above_that_mixture_meV_per_atom": 60}, "notes_on_the_results": {"notes": ["DFT reaches this structure both by itself and after a learned potential has taken the relaxation's first steps. No distortion of lower symmetry was looked for, except any that an order of spins or orbitals brings, so the crystal may be unstable against one.", "The formation energy is relative to fcc Sr (ferromagnetic in r²SCAN, unlike the real metal; the moments lower it by about 8 meV per atom), fcc Ca, tetragonal In and diamond Ge.", "The relaxed crystal is itself among the listed phases, one from the Materials Project, and the Materials Project or the COD lists a sample in its space group.", "No moments survive from a start with parallel spins."]}, "run_times": {"relaxation_and_ground_state": ["r²SCAN single point, 4 runs (12 atoms): from 14 s (96 k-points, light settings) to 30 s (24 k-points, spin-polarised) on 4 vCPUs (AMD EPYC), summing to 94 s.", "r²SCAN single point (12 atoms, 288 k-points): 14 s on 16 vCPUs (AMD EPYC).", "r²SCAN relaxation (12 atoms, 144 k-points, 5 steps): 10 s on 16 vCPUs (AMD EPYC).", "r²SCAN relaxation, 2 runs (12 atoms, 40 k-points): 12 s (2 steps) and 25 s (6 steps) on 4 vCPUs (AMD EPYC).", "r²SCAN single point with band energies (12 atoms, 180 k-points, bands at 124 k-points): 20 s on 16 vCPUs (AMD EPYC).", "Together these used 20 vCPU-minutes."]}}